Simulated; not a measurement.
{"formula": "Ba2CaGa2As4", "space_group": "C2/m", "property": "infrared spectrum", "method": {"name": "r²SCAN+rVV10, from the harmonic vibrations at Γ and the Born charges, with the response to a field in r²SCAN", "program": "dft", "known_error": "In our tests of r²SCAN on 200 measured infrared and Raman lines of 41 crystals, half of the frequencies were within 1.6% and nine in ten within 7%, soft ones worst, but no intensity was compared with a measurement."}, "notes": ["By symmetry, the optical modes are 8Ag + 4Bg, seen in Raman spectra alone; and 4Au + 8Bu, seen in infrared spectra alone.", "Only a few kinds of bond are examined in naming a mode's motion, so it may also stretch others.", "The lines are at their harmonic, transverse frequencies. Stability away from Γ wasn't calculated. Intensities are areas, averaged over directions and for a mole of the formula as it's written. A relative one has the largest as 100, and is null where symmetry forbids the line. Brackets give the direction of the field that is absorbed. Only the main shares of the kinetic energy are given."], "caution": "Some of these results are doubtful; see the notes after them.", "values": {"infrared_active_lines": 12, "strongest_line_cm-1": null}, "structure": {"cell": {"a": 15.885, "b": 4.15, "c": 7.72, "beta": 109.42}, "sites": [["Ba", "4i", 0.1259, 0, 0.5521], ["Ca", "2a", 0, 0, 0], ["Ga", "4i", 0.3338, 0, 0.023], ["As", "4i", 0.2106, 0, 0.1816], ["As", "4i", 0.4784, 0, 0.255]], "relaxed_in": "r²SCAN+rVV10", "starting_structure": "a calculated one from the Alexandria database"}, "ground_state": {"method": "r²SCAN+rVV10", "program": "dft", "energy_above_hull_meV_per_atom": 6, "magnetic_order": "none"}, "notes_on_the_results": {"notes": ["In r²SCAN+rVV10 the least direct gap is only 0.28 eV, under our limit of 0.3 eV, below which the response to a field may not be converged. So the spectrum's numbers are only as calculated, and none but the number of lines counts as a value.", "The Born charges, as means over directions and each element's atoms, are 2.92 for Ba, 2.23 for Ca, 2.25 for Ga and −3.14 for As. A line's dipole needn't follow from the mean Born charges, since their principal values run from 2.28 to 3.58 for Ba, from 1.16 to 3.31 for Ca, from 0.86 to 2.97 for Ga and from −3.92 to −2.41 for As.", "The highest longitudinal wave lies at 277 cm⁻¹.", "The remaining notes are on the crystal's structure and ground state.", "In r²SCAN+rVV10, a gap as narrow as this crystal's is often half the real one, or less."]}, "run_times": {"this_property": ["r²SCAN+rVV10 finite-difference Γ-point phonons with their ground state (9 atoms, 160 k-points): 95 s on 16 vCPUs (AMD EPYC).", "r²SCAN DFPT permittivity and Born charges with their ground state (9 atoms, 160 k-points, further k-points of its own for the field's response): 3.5 min on 16 vCPUs (AMD EPYC).", "Together these used 82 vCPU-minutes."]}}